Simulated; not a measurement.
{"material": "amorphous SiO₂/largely crystalline HfO₂ with an oxide layer of 50% Li and 50% P", "family": "dipole layers between amorphous silica and largely crystalline hafnia", "design": {"dopant": "Li", "codopant": "P", "share": 50}, "added_cations_1e14_per_cm2": {"Li": 3.63, "P": 3.63}, "method": "Learned potentials made this structure. NEP89 quenched the two films, and PET-MAD relaxed them, and then, with every mass set to 25 u, melted the middle of the stack at 5000 K, held it at 3200 K for 4.5 ps, cooled it to 1400 K in 9 ps and then to 100 K, and relaxed it. r²SCAN at 500 eV (PAW, Γ point, dipole correction) then relaxed it for up to 12 steps, towards 0.12 eV/Å. Atoms tagged 0 stayed where the potentials put them, and those tagged 2 moved as one body. The undoped stacks' and crystalline oxides' values were calculated beforehand in the DFT code, with the same PAW files. A threshold shift is the vacuum step of a blank, which is the same stack with a layer of HfO₂, less this stack's. In trials with P alone, no chain of bonds joined the silica to the hafnia in 3 of 16 cells. The shift of such a cell is that of two separate faces with the oxide between them, and not of a bonded gate stack.", "check_against_measurements": "This method missed its check: for six elements, differences between mean shifts were 0.32 V off, where 0.25 was allowed and predicting no change gives 0.44. That supports a large change's direction, and not its size. The other quantities are unchecked. No measured shift was compared for Li. No measured shift was compared for P.", "limits": "There is no silicon channel, gate metal or fixed charge, and the layer was put at the interface by hand. The potentials have no explicit long-range electrostatics. PET-MAD's energies favour large dipoles more than r²SCAN's do, so it probably exaggerates differences between layers. The slab's free faces can set its gap. The melt's height is fixed by an assumed volume for each oxide, which the added thickness mostly repeats.", "note": "This is one small glass. Its step scatters from glass to glass by 0.6 to 1.2 V, depending on the layer, so only the mean of many is a prediction. A state's shares are as the DFT code divides it among the atoms, and another division would give other shares.", "zero_of_the_shifts": "The blank only adds HfO₂ to HfO₂, which should shift nothing, yet its vacuum step lies 0.26 ± 0.05 V from that of the stack with no layer, for an unknown cause. So the zero of these shifts is unsure by about that much, and those from the blank were mostly more negative than the measured ones.", "threshold_shift_of_all_cells_V": {"mean": -0.717, "standard_error": 0.1, "cells": 127, "mean_from_the_stack_with_no_layer": -0.445}, "r2SCAN": {"vacuum_step_hafnia_less_silica_eV": -1.619, "slab_gap_eV": 3.591, "highest_filled_state_shares": {"O": 0.93, "Si": 0.05, "Hf": 0.0, "Li": 0.02, "P": 0.0}, "lowest_empty_state_shares": {"O": 0.39, "Si": 0.0, "Hf": 0.61, "Li": 0.0, "P": 0.0}, "threshold_shift_V": -0.38, "largest_force_left_eV_per_angstrom": 0.091, "dopants": {"Li": {"effective_coordination_number": 2.41, "oxygen_bond_angstrom": 1.896, "share_of_its_oxygens_on_Si": 0.44, "share_of_its_oxygens_on_Hf": 0.44}, "P": {"effective_coordination_number": 3.95, "oxygen_bond_angstrom": 1.535, "share_of_its_oxygens_on_Si": 0.13, "share_of_its_oxygens_on_Hf": 0.73}}, "Si_O_Si_bridges": 45, "oxygens_on_one_Si": 6, "O_O_bonds": 0}, "HSE06_on_that_structure": {"vacuum_step_hafnia_less_silica_eV": -1.701, "slab_gap_eV": 4.727}, "structure_from_the_learned_potentials": {"cell_angstrom": [10.5, 10.5, 29.0], "elements": "O O O O Si O O Si O O O Si O O Si O O Si O O O O O O O O O O Si O Si O Si O O Si O Si O O O O Si O Si O O Si O O Si Si Si O O Si O O O O O Si Si O Si Si O Si Si Si O O O O O O O O O O O Hf Hf O Hf Hf O O O O O O O O O O O O O Hf O Hf O Hf O O O Hf O O O O Hf O O O O O Hf O Hf O Hf Hf Hf Hf Hf Hf Hf Hf O O O Hf Hf O O Hf O O O Hf O Hf Li O O P O O O P P O O P Li O O O Li O O Li", "tags": "10111101010011110011001101001001100010001001010101010111000000010100100111211111222121211122212122222212121112221111221211211111212212222222111211111111111111111111", "positions_angstrom": [[0.808, 1.831, 9.967], [8.316, 8.392, 5.495], [4.799, 3.903, 11.82], [1.482, 0.234, 12.189], [1.774, 1.664, 12.846], [9.241, 5.387, 12.679], [6.318, 6.711, 5.317], [4.681, 2.303, 11.758], [1.421, 1.264, 5.57], [6.89, 0.911, 10.008], [6.534, 1.057, 5.995], [5.37, 5.598, 6.008], [4.986, 9.596, 10.525], [4.604, 5.051, 9.52], [8.606, 8.926, 11.51], [0.72, 2.823, 12.249], [9.181, 1.003, 5.637], [1.27, 0.757, 8.867], [7.802, 10.15, 12.263], [8.895, 1.805, 11.487], [0.269, 9.429, 5.771], [5.67, 9.144, 5.803], [7.954, 7.582, 12.117], [3.205, 7.292, 9.219], [2.613, 5.385, 7.611], [6.81, 5.402, 11.245], [7.86, 4.992, 8.173], [8.038, 2.604, 7.353], [5.198, 5.234, 10.991], [3.978, 0.631, 5.771], [2.709, 4.539, 6.227], [9.051, 6.174, 10.134], [3.018, 6.925, 12.242], [3.137, 3.019, 6.524], [5.168, 0.045, 8.069], [8.206, 8.943, 8.395], [1.467, 9.864, 9.741], [0.126, 0.5, 6.154], [1.202, 4.577, 5.635], [2.591, 0.856, 7.941], [3.354, 1.987, 12.679], [9.595, 8.329, 7.817], [6.825, 8.054, 6.078], [4.511, 6.588, 11.653], [2.78, 1.459, 6.44], [4.47, 1.67, 10.268], [8.992, 4.563, 5.833], [8.27, 6.054, 11.569], [10.44, 6.802, 5.843], [6.145, 1.713, 12.343], [10.389, 5.257, 6.316], [1.23, 9.42, 11.307], [3.793, 6.082, 8.452], [10.212, 8.949, 11.628], [9.622, 3.752, 10.045], [7.428, 1.089, 11.515], [3.939, 5.173, 5.34], [8.042, 10.459, 7.83], [7.034, 8.044, 7.707], [0.086, 0.824, 7.766], [4.993, 6.322, 7.409], [9.786, 8.22, 6.201], [7.77, 4.099, 6.823], [8.186, 8.985, 9.973], [9.235, 4.966, 9.042], [5.355, 0.377, 9.676], [6.305, 4.276, 6.165], [5.329, 0.082, 6.446], [10.227, 2.567, 10.929], [7.97, 1.132, 6.718], [10.423, 5.112, 7.95], [2.304, 8.27, 11.661], [7.396, 1.19, 18.57], [1.94, 7.12, 20.099], [5.757, 7.118, 23.629], [9.83, 7.368, 19.915], [6.892, 3.59, 19.71], [4.824, 10.192, 19.62], [4.173, 4.155, 19.894], [3.497, 7.339, 13.766], [8.519, 1.866, 21.867], [1.799, 8.863, 23.256], [4.386, 0.114, 22.156], [1.26, 9.571, 15.118], [9.633, 3.616, 22.156], [8.41, 3.286, 18.537], [5.798, 5.361, 21.673], [10.374, 6.716, 16.859], [9.132, 4.985, 17.905], [2.26, 6.085, 17.428], [8.199, 7.112, 23.682], [2.947, 0.114, 23.68], [3.27, 5.364, 21.868], [1.456, 3.992, 18.813], [0.506, 7.116, 23.628], [7.847, 9.083, 18.589], [5.757, 3.614, 23.631], [0.549, 8.862, 21.671], [2.947, 3.614, 23.683], [1.799, 5.364, 23.256], [8.198, 0.113, 23.68], [7.051, 8.863, 23.257], [0.619, 4.255, 15.26], [1.8, 1.862, 23.256], [2.428, 1.113, 19.33], [0.548, 5.364, 21.669], [10.178, 0.126, 19.775], [0.843, 8.676, 19.621], [4.626, 6.984, 19.997], [3.27, 1.865, 21.867], [8.521, 8.863, 21.867], [8.519, 5.365, 21.866], [0.518, 5.406, 13.649], [10.127, 0.597, 16.024], [9.666, 3.372, 20.12], [0.984, 6.983, 14.619], [8.198, 3.615, 23.683], [5.797, 1.856, 21.674], [0.571, 4.876, 17.112], [0.547, 1.855, 21.672], [1.453, 7.939, 16.359], [7.216, 6.768, 19.443], [7.05, 1.862, 23.258], [6.058, 8.561, 19.524], [5.879, 5.249, 19.604], [2.74, 5.551, 19.362], [0.724, 2.123, 19.576], [9.158, 0.068, 17.835], [4.384, 3.615, 22.16], [3.469, 0.101, 18.09], [2.947, 7.113, 23.681], [5.798, 8.862, 21.673], [2.299, 8.98, 18.14], [9.636, 0.115, 22.154], [7.05, 5.364, 23.258], [3.27, 8.864, 21.866], [0.507, 3.616, 23.625], [4.385, 7.116, 22.157], [5.757, 0.115, 23.629], [0.506, 0.114, 23.628], [10.307, 8.888, 17.719], [8.829, 7.218, 18.177], [5.174, 1.114, 17.231], [9.636, 7.114, 22.154], [5.531, 8.524, 11.914], [1.334, 1.515, 14.404], [2.126, 0.895, 16.633], [4.4, 8.072, 14.763], [7.074, 2.82, 16.829], [5.473, 5.607, 17.569], [7.402, 6.97, 16.617], [1.082, 0.511, 15.585], [5.909, 6.885, 16.858], [3.514, 8.614, 15.854], [5.408, 8.132, 17.606], [6.674, 1.382, 17.143], [3.484, 8.913, 9.61], [2.031, 5.675, 12.352], [9.956, 2.03, 18.001], [7.429, 0.33, 16.3], [6.816, 10.096, 14.587], [5.368, 8.991, 14.069], [5.225, 6.861, 15.428], [6.113, 1.821, 19.886]]}, "structure_after_r2SCAN": {"cell_angstrom": [10.5, 10.5, 29.0], "elements": "O O O O Si O O Si O O O Si O O Si O O Si O O O O O O O O O O Si O Si O Si O O Si O Si O O O O Si O Si O O Si O O Si Si Si O O Si O O O O O Si Si O Si Si O Si Si Si O O O O O O O O O O O Hf Hf O Hf Hf O O O O O O O O O O O O O Hf O Hf O Hf O O O Hf O O O O Hf O O O O O Hf O Hf O Hf Hf Hf Hf Hf Hf Hf Hf O O O Hf Hf O O Hf O O O Hf O Hf Li O O P O O O P P O O P Li O O O Li O O Li", "tags": "10111101010011110011001101001001100010001001010101010111000000010100100111211111222121211122212122222212121112221111221211211111212212222222111211111111111111111111", "positions_angstrom": [[0.806, 1.85, 9.941], [8.316, 8.392, 5.495], [4.777, 3.922, 11.813], [1.486, 0.258, 12.112], [1.729, 1.698, 12.762], [9.156, 5.337, 12.625], [6.318, 6.711, 5.317], [4.648, 2.326, 11.741], [1.421, 1.264, 5.57], [6.852, 0.918, 9.994], [6.534, 1.057, 5.995], [5.37, 5.598, 6.008], [4.895, 9.636, 10.509], [4.578, 5.026, 9.496], [8.546, 8.937, 11.511], [0.697, 2.876, 12.17], [9.181, 1.003, 5.637], [1.27, 0.757, 8.867], [7.713, 10.149, 12.253], [8.884, 1.763, 11.461], [0.269, 9.429, 5.771], [5.67, 9.144, 5.803], [7.93, 7.578, 12.11], [3.219, 7.287, 9.235], [2.613, 5.385, 7.611], [6.771, 5.423, 11.186], [7.86, 4.992, 8.173], [8.038, 2.604, 7.353], [5.164, 5.241, 10.965], [3.978, 0.631, 5.771], [2.709, 4.539, 6.227], [9.05, 6.183, 10.121], [2.918, 6.904, 12.088], [3.137, 3.019, 6.524], [5.168, 0.045, 8.069], [8.206, 8.943, 8.395], [1.41, 9.858, 9.7], [0.126, 0.5, 6.154], [1.202, 4.577, 5.635], [2.591, 0.856, 7.941], [3.312, 2.018, 12.656], [9.595, 8.329, 7.817], [6.825, 8.054, 6.078], [4.458, 6.587, 11.608], [2.78, 1.459, 6.44], [4.442, 1.708, 10.245], [8.992, 4.563, 5.833], [8.223, 6.062, 11.53], [10.44, 6.802, 5.843], [6.113, 1.731, 12.329], [10.389, 5.257, 6.316], [1.165, 9.437, 11.266], [3.793, 6.082, 8.452], [10.148, 9.014, 11.625], [9.554, 3.725, 10.017], [7.392, 1.096, 11.496], [3.939, 5.173, 5.34], [8.042, 10.459, 7.83], [7.034, 8.044, 7.707], [0.086, 0.824, 7.766], [4.993, 6.322, 7.409], [9.786, 8.22, 6.201], [7.77, 4.099, 6.823], [8.146, 8.989, 9.97], [9.235, 4.966, 9.042], [5.314, 0.402, 9.667], [6.305, 4.276, 6.165], [5.329, 0.082, 6.446], [10.193, 2.557, 10.886], [7.97, 1.132, 6.718], [10.423, 5.112, 7.95], [2.214, 8.264, 11.545], [7.104, 1.302, 18.333], [1.67, 7.28, 19.934], [5.476, 7.255, 23.403], [9.57, 7.5, 19.703], [6.612, 3.709, 19.474], [4.569, 10.322, 19.413], [3.906, 4.281, 19.693], [3.298, 7.35, 13.624], [8.238, 2.004, 21.64], [1.518, 9.001, 23.029], [4.105, 0.252, 21.93], [0.978, 9.634, 14.946], [9.352, 3.754, 21.93], [8.126, 3.391, 18.302], [5.516, 5.499, 21.447], [10.127, 6.814, 16.662], [8.863, 5.091, 17.703], [1.994, 6.199, 17.288], [7.918, 7.25, 23.455], [2.666, 0.252, 23.454], [2.989, 5.502, 21.642], [1.188, 4.099, 18.665], [0.225, 7.254, 23.401], [7.58, 9.195, 18.369], [5.476, 3.751, 23.405], [0.268, 9.0, 21.444], [2.666, 3.751, 23.457], [1.518, 5.501, 23.029], [7.917, 0.251, 23.453], [6.77, 9.001, 23.03], [0.484, 4.277, 15.156], [1.518, 2.0, 23.029], [2.113, 1.137, 19.176], [0.266, 5.502, 21.443], [9.863, 0.253, 19.558], [0.578, 8.821, 19.411], [4.346, 7.1, 19.77], [2.989, 2.003, 21.641], [8.24, 9.001, 21.64], [8.238, 5.503, 21.639], [0.446, 5.376, 13.52], [9.841, 0.699, 15.785], [9.368, 3.473, 19.888], [0.832, 6.984, 14.448], [7.917, 3.753, 23.457], [5.516, 1.994, 21.447], [0.322, 4.973, 16.96], [0.266, 1.993, 21.445], [1.217, 8.006, 16.178], [6.95, 6.894, 19.246], [6.769, 2.0, 23.031], [5.801, 8.679, 19.309], [5.614, 5.371, 19.384], [2.45, 5.686, 19.228], [0.429, 2.224, 19.356], [8.874, 0.168, 17.603], [4.103, 3.753, 21.933], [3.194, 0.196, 17.908], [2.666, 7.251, 23.455], [5.517, 9.0, 21.447], [2.056, 9.064, 17.94], [9.355, 0.253, 21.928], [6.769, 5.502, 23.031], [2.989, 9.002, 21.64], [0.226, 3.754, 23.399], [4.104, 7.254, 21.93], [5.476, 0.253, 23.403], [0.225, 0.252, 23.401], [10.044, 9.004, 17.51], [8.582, 7.33, 17.972], [4.886, 1.216, 17.003], [9.354, 7.252, 21.928], [5.398, 8.536, 11.862], [1.172, 1.573, 14.272], [1.808, 0.949, 16.507], [4.174, 8.157, 14.574], [6.787, 2.915, 16.577], [5.272, 5.702, 17.347], [7.184, 7.091, 16.406], [0.81, 0.573, 15.416], [5.695, 6.993, 16.654], [3.278, 8.72, 15.642], [5.17, 8.23, 17.4], [6.384, 1.484, 16.904], [3.418, 8.942, 9.575], [1.938, 5.648, 12.185], [9.679, 2.141, 17.765], [7.135, 0.43, 16.065], [6.6, 10.21, 14.322], [5.125, 9.078, 13.858], [5.018, 6.966, 15.234], [5.81, 1.945, 19.644]]}, "run_times": ["melt and quench of 2 cells with the learned potential PET-MAD, 64 runs (164 atoms): 2,331 to 5,961 s each on 4 vCPUs (AMD EPYC, Intel Xeon).", "r²SCAN relaxation, 128 runs (164 atoms): 110 to 1,378 s each on 16 vCPUs (AMD EPYC, Intel Xeon).", "HSE06 single point, 4 runs (164 atoms): 411 to 694 s each on 16 vCPUs (AMD EPYC, Intel Xeon)."]}